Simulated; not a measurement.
{"formula": "BaMn2(P2O7)2", "space_group": "P-1", "property": "core-level binding energy in X-ray photoemission", "of": {"line": "P 2p3/2"}, "method": {"name": "HSE06 without the valence electrons' spin–orbit coupling, with a core electron taken out of one atom in a supercell of 84 atoms, and the valence electrons relaxed (ΔSCF)", "program": "dft", "known_error": "In our tests without moments, this calculation in HSE06 missed 25 measured lines of B to Ti by 0.45 eV on average, mostly on the low side."}, "notes": ["The spins were started in the crystal's antiferromagnetic order, but without its U.", "Counted from the valence band's top, an energy tells as much of that top as of the atom's charge, and a spectrum that is counted from the Fermi level would lie higher.", "The sites of P are numbered as the structure lists them, and a value without a site is the mean over its atoms.", "The energies are the calculation's own, with no measured line to set their scale. In the supercell, the DFT code's search for a lower state of the electrons was off. Satellites, vibrations and surfaces are left out.", "The remaining notes are on the crystal's structure and ground state.", "In our tests on oxides, the gap in r²SCAN with a U missed measured ones by 0.5 eV on average, and was about as often too wide as too narrow.", "r²SCAN+U can choose the wrong magnetic order, or give one to a crystal that really has none."], "structure": {"cell": {"a": 6.038, "b": 6.101, "c": 8.196, "alpha": 96.87, "beta": 100.2, "gamma": 105.08}, "sites": [["Ba", "1a", 0, 0, 0], ["Mn", "2i", 0.3798, 0.6918, 0.2324], ["P", "2i", 0.1764, 0.4697, 0.8028], ["P", "2i", 0.4797, 0.2448, 0.3356], ["O", "2i", 0.0726, 0.6872, 0.269], ["O", "2i", 0.2028, 0.647, 0.9546], ["O", "2i", 0.2558, 0.6036, 0.6566], ["O", "2i", 0.3164, 0.3664, 0.2372], ["O", "2i", 0.3288, 0.3059, 0.836], ["O", "2i", 0.4339, 0.0157, 0.2172], ["O", "2i", 0.4532, 0.2299, 0.5105]], "relaxed_in": "r²SCAN+U (U = 1.7 eV on Mn)", "starting_structure": "a guess, made by putting other elements into another crystal's structure, and relaxing or resizing it with learned potentials"}, "values": {"binding_energy_from_the_valence_band_top_eV": 130.69, "binding_energy_from_the_valence_band_top_by_site_eV": {"P1": 130.67, "P2": 130.71}, "counted_from": "the valence band's top"}, "ground_state": {"method": "r²SCAN+U", "program": "dft", "energy_above_hull_meV_per_atom": 0, "magnetic_order": "antiferromagnetic"}, "notes_on_the_results": {"notes": ["The same calculation in plain r²SCAN gives a mean of 133.96 eV. Part of that difference is the core's own, and alike in all of the element's crystals.", "The hole leaves the supercell charged. The DFT code adds 0.58 eV for its periodic images, with the electrons' permittivity of 2.9 to 3.9 that it gives in PBEsol+U."]}, "run_times": {"this_property": ["HSE06 single point (21 atoms, 48 k-points, spin-polarised): 14 min on 16 vCPUs (AMD EPYC).", "PBEsol+U DFPT permittivity and Born charges with their ground state (21 atoms, 75 k-points, further k-points of its own for the field's response, spin-polarised): 1.9 min on 16 vCPUs (Intel Xeon).", "pydefect, image-charge correction: 1 s on 4 vCPUs (AMD EPYC).", "HSE06 ΔSCF core-level binding energy from a ground state and a core-hole run, 2 runs (84 atoms, 12 k-points, spin-polarised): 93 min to 1.8 h each on 32 vCPUs (Intel Xeon).", "r²SCAN+U single point (21 atoms, 48 k-points, spin-polarised): 30 s on 16 vCPUs (Intel Xeon).", "r²SCAN single point (21 atoms, 48 k-points, spin-polarised): 46 s on 16 vCPUs (Intel Xeon).", "r²SCAN ΔSCF core-level binding energy from a ground state and a core-hole run, 2 runs (84 atoms, 12 k-points, spin-polarised): 4.5 to 6.1 min each on 16 vCPUs.", "Together these used 114 vCPU-hours."]}}